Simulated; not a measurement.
{"formula": "LaPd4In2Sn", "space_group": "R-3m", "property": "electric field gradients and quadrupole couplings", "method": {"name": "r²SCAN", "program": "our DFT code", "known_error": "In our tests on 74 crystals, 83 quadrupole couplings of various elements lay typically 10% from the measured ones, and within 25% four times in five, though small ones can be far off."}, "notes": ["The gradients are for atoms at rest. Vzz is the tensor's principal value of largest size. A coupling is the size of eQVzz/h, for the isotope's tabulated quadrupole moment Q (Stone, IAEA, INDC(NDS)-0833, 2021). A site's number counts its element's sites in the structure's order.", "Spin–orbit coupling is left out, which can move the gradients at and beside In and Sn. In our tests it moved some heavy elements' by next to nothing, and Bi's in Bi₂Se₃ by over half."], "caution": "Some of these results are doubtful; see the notes after them.", "structure": {"cell": {"a": 4.557, "c": 27.233}, "sites": [["La", "3a", 0, 0, 0], ["Pd", "6c", 0, 0, 0.1356], ["Pd", "6c", 0, 0, 0.4008], ["In", "6c", 0, 0, 0.2453], ["Sn", "3b", 0, 0, 0.5]], "relaxed_in": "r²SCAN", "starting_structure": "a calculated one from the Alexandria database"}, "values": {"sites": {"La": {"Vzz_1e21_V_per_m2": -2.66, "asymmetry": 0.0, "isotope": "139La", "quadrupole_coupling_size_MHz": 13.3, "highest_NQR_line_MHz": 2.84}, "Pd1": {"Vzz_1e21_V_per_m2": null}, "Pd2": {"Vzz_1e21_V_per_m2": 2.99, "asymmetry": 0.0, "isotope": "105Pd", "quadrupole_coupling_size_MHz": 47.7, "highest_NQR_line_MHz": 14.3}, "In": {"Vzz_1e21_V_per_m2": 10.1, "asymmetry": 0.0, "Vzz_axis": "along c (towards a neighbouring Pd)", "isotope": "115In", "quadrupole_coupling_size_MHz": 189, "highest_NQR_line_MHz": 31.5}, "Sn": {"Vzz_1e21_V_per_m2": 4.47, "asymmetry": 0.0}}}, "ground_state": {"method": "r²SCAN", "program": "our DFT code", "energy_above_hull_meV_per_atom": 111, "magnetic_order": "none"}, "notes_on_the_results": {"notes": ["In 10²¹ V/m², Vzz comes out as −0.28 (asymmetry 0.00) at Pd1. That isn't given as a value, since it changes much with the k-points.", "By Löwdin's projections, In's p orbital along the axis of Vzz holds 0.69 electrons, and the two across it 0.75 each on average. These counts move charge from anions to cations, so they compare only between sites with like neighbours, and to about 0.03 electron. In our tests an imbalance of under 0.2 electron followed the gradient poorly.", "The gradient at Pd2 is what is left of large parts that cancel. In our repeats of gradients over 0.3 × 10²¹ V/m² that passed our other checks, our DFT code's and VASP's sizes differed by over a quarter at 3 of 36 sites of Pd and 12 of 55 of Pt.", "At La, Pd2 and Sn, a coarser mesh of k-points may change the gradient by up to a quarter, or by 0.04 × 10²¹ V/m² where it is small."]}, "run_times": {"this_property": ["Our DFT code, r²SCAN single point with electric field gradients, 2 runs (8 atoms): 5 s (1,372 k-points) and 11 s (2,700 k-points) on 16 vCPUs (AMD EPYC).", "Our DFT code, r²SCAN single point (8 atoms, 578 k-points): 17 s on 4 vCPUs (AMD EPYC).", "Together these used 5.4 vCPU-minutes."]}}